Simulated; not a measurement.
{"formula": "RbBiF4", "space_group": "Pmmn", "property": "refractive index and optical absorption", "method": {"name": "r²SCAN with spin–orbit coupling, by independent particles, with the shift that would give HSE06's gap without the coupling, and without excitons, local fields or phonons", "program": "dft", "known_error": "In our tests it missed 15 measured gaps of compounds of Tl, Pb or Bi by 0.4 eV on average, mostly too low, and eight refractive indices were 4% too high."}, "notes": ["Each transition is smeared by 0.1 eV, which limits how well an onset is placed.", "The remaining notes are on the crystal's structure and ground state.", "Without spin–orbit coupling, the gap in r²SCAN of a compound of Pb, Bi or Po can be far wider than the real one, as it is in PbTe and Bi₂Te₃.", "With spin–orbit coupling a gap in r²SCAN is usually too narrow, so it needn't be nearer the real one than the gap without."], "caution": "The crystal's structure or ground state is in some doubt; see the notes after the results.", "structure": {"origin_choice": 2, "cell": {"a": 4.121, "b": 6.247, "c": 8.47}, "sites": [["Rb", "2a", 0.25, 0.25, 0.1236], ["Bi", "2a", 0.25, 0.25, 0.6235], ["F", "4e", 0.25, 0.0376, 0.8234], ["F", "4e", 0.25, 0.5423, 0.3967]], "relaxed_in": "r²SCAN", "starting_structure": "a calculated one from the Alexandria database"}, "values": {"refractive_index_at_long_wavelengths": 1.64, "electronic_permittivity": 2.68, "refractive_index_at_589_nm": 1.66, "refractive_index_at_589_nm_by_polarisation": {"along a": 1.67, "along b": 1.67, "along c": 1.65}, "birefringence_at_long_wavelengths": 0.022, "birefringence_at_589_nm": 0.027, "abbe_number": 37, "onset_of_direct_absorption_at_1_per_μm_eV": 5.85, "onset_above_band_gap_eV": 0.12, "onset_of_direct_absorption_at_10_per_μm_eV": 5.85, "direct_absorption_at_589_nm_per_μm": 0, "efficiency_of_an_ideal_solar_cell_0.5_μm_thick_by_direct_absorption_percent": 0.0}, "ground_state": {"method": "r²SCAN", "program": "dft", "energy_above_hull_meV_per_atom": 19, "magnetic_order": "none"}, "notes_on_the_results": {"notes": ["Every transition is moved up by 0.88 eV, which without the coupling would make the least direct gap 6.63 eV, as in HSE06. The coupling narrows r²SCAN's least direct gap by 0.78 eV, to 4.96 eV, which the shift makes 5.85 eV. It narrows r²SCAN's band gap by 0.78 eV, and the same change turns the 6.51 eV in HSE06 into 5.73 eV.", "Up to 13 eV, the mean ε₂, smoothed by 0.1 eV, has 6 peaks, of which the lowest in energy and the most prominent are 4.1 at 6.2 eV, 2.6 at 7.4 eV, 3.5 at 8.2 eV and 3.0 at 9.2 eV.", "Without the coupling, by the same functional and shift, absorption would reach 1 per μm at 6.63 eV, which is 0.12 eV above its band gap of 6.51 eV; the index at 589 nm would be 1.64; the Abbe number would be 45.3; a film's efficiency would be 0.0%.", "The remaining notes are on the crystal's structure and ground state.", "The crystal lies 19 meV per atom above another structure of this formula, one built by analogy with a form of RbCeF₄, in space group Pnma."]}, "run_times": {"this_property": ["r²SCAN single point, 2 runs (12 atoms): 9 s (54 k-points) and 19 s (200 k-points) on 4 vCPUs (Intel Xeon).", "HSE06 single point with band energies (12 atoms, 45 k-points, bands at 11 k-points): 18 s on 16 vCPUs (Intel Xeon).", "r²SCAN+SOC single point with band energies (12 atoms, 54 k-points, with a search for the band edges over many further k-points): 20 s on 16 vCPUs (Intel Xeon).", "r²SCAN+SOC single point with independent-particle optics (12 atoms, 72 k-points, 4,608-point k-mesh for the optics, 198 bands): 19 min on 16 vCPUs (Intel Xeon).", "r²SCAN single point with independent-particle optics (12 atoms, 72 k-points, 4,608-point k-mesh for the optics, 99 bands): 86 s on 16 vCPUs (Intel Xeon).", "r²SCAN single point with independent-particle optics (12 atoms, 90 k-points, 45-point k-mesh for the optics, 99 bands, k·p interpolation between the k-points): 52 s on 4 vCPUs (Intel Xeon).", "Together these used 5.6 vCPU-hours."]}}